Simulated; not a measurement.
{"formula": "Rb3Tl3ZnF8", "space_group": "R-3m", "property": "band gap", "method": {"name": "HSE06, without phonons or spin–orbit coupling, but for the values that name the coupling", "program": "dft", "known_error": "In our tests on ten halides of Tl or Pb, HSE06 without spin–orbit coupling missed the measured gap by 0.3 eV on average, either way."}, "notes": ["The change that spin–orbit coupling makes to the gap is from HSE06 made self-consistent with it.", "In our tests on five halides of Tl or Pb, HSE06's gap with the coupling was 0.4 to 1.0 eV narrower than the measured one.", "Coordinates of k are in the reciprocal axes of the conventional cell."], "structure": {"cell": {"a": 7.721, "c": 18.848}, "sites": [["Rb", "9d", 0.5, 0, 0.5], ["Tl", "9e", 0.5, 0, 0], ["Zn", "3b", 0, 0, 0.5], ["F", "6c", 0, 0, 0.2501], ["F", "18h", 0.1266, 0.8734, 0.5638]], "relaxed_in": "r²SCAN", "starting_structure": "a calculated one from the Alexandria database"}, "values": {"band_gap_eV": 4.79, "gap_type": "indirect", "valence_top_at": "zone-boundary point k = (0, 0, 1.5)", "conduction_bottom_at": "zone-boundary point k = (0.5, 0, 0.5)", "least_direct_gap_eV": 4.84, "least_direct_gap_at": "zone-boundary point k = (0.5, 0, 0.5)", "band_gap_with_spin_orbit_eV": 4.63, "least_direct_gap_with_spin_orbit_eV": 4.69}, "ground_state": {"method": "r²SCAN", "program": "dft", "energy_above_hull_meV_per_atom": 71, "band_gap_eV": 4.04, "band_gap_with_spin_orbit_eV": 3.87, "magnetic_order": "none"}, "run_times": {"this_property": ["HSE06 single point with band energies, 2 runs (15 atoms, 16 k-points): 18 s (bands at 3 k-points) and 25 s (bands at 2 k-points) on 16 vCPUs (Intel Xeon).", "HSE06+SOC single point with band energies (15 atoms, 16 k-points, bands at 2 k-points): 2.3 min on 16 vCPUs (Intel Xeon).", "Together these used 49 vCPU-minutes."]}}